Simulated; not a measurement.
{"formula": "Tl2PbCeSe4", "space_group": "P2/m", "property": "band gap", "method": {"name": "HSE06, without phonons or spin–orbit coupling, but for the values that name the coupling", "program": "dft", "known_error": "In our three tests on gaps that end in an empty f level, HSE06 without spin–orbit coupling lay 0 to 1.1 eV above the measured optical gap."}, "notes": ["The change that spin–orbit coupling makes to the gap is from HSE06 made self-consistent with it.", "Coordinates of k are in the reciprocal axes of the conventional cell.", "The remaining notes are on the crystal's structure and ground state.", "r²SCAN leaves the 4f electron of trivalent Ce at the Fermi level, which can make an insulator a metal. A partly filled 4f shell has several states in r²SCAN, and a calculation can end in one that is up to 0.1 eV per atom above the lowest.", "The ground state's two gaps alone don't show whether spin–orbit coupling has inverted the bands."], "caution": "Some of these results are doubtful; see the notes after them.", "values": {"band_gap_eV": 0.66, "gap_type": "indirect", "valence_top_at": "zone-boundary point k = (0.5, 0, −0.5)", "conduction_bottom_at": "zone-boundary point k = (0, 0.5, 0)", "least_direct_gap_eV": 0.87, "least_direct_gap_at": "zone-boundary point k = (0, 0.5, 0)", "band_gap_with_spin_orbit_eV": 0.51, "least_direct_gap_with_spin_orbit_eV": 0.72}, "structure": {"cell": {"a": 7.462, "b": 4.296, "c": 7.894, "beta": 107.97}, "sites": [["Tl", "1a", 0, 0, 0], ["Tl", "1e", 0.5, 0.5, 0], ["Pb", "1f", 0, 0.5, 0.5], ["Ce", "1g", 0.5, 0, 0.5], ["Se", "2m", 0.2607, 0, 0.7163], ["Se", "2n", 0.2785, 0.5, 0.2886]], "relaxed_in": "r²SCAN+rVV10", "starting_structure": "a calculated one from the Alexandria database"}, "ground_state": {"method": "r²SCAN+rVV10", "program": "dft", "energy_above_hull_meV_per_atom": 14, "band_gap_eV": 0.17, "band_gap_with_spin_orbit_eV": 0.07, "magnetic_order": "none"}, "notes_on_the_results": {"notes": ["In so narrow a gap the coupling may have inverted the bands, which this calculation doesn't check.", "The remaining notes are on the crystal's structure and ground state.", "Its Ce comes out tetravalent, with no moment, which is doubtful in a compound without N, O, F or Cl: in our tests Ce was trivalent in all 30 such compounds that had a gap and a measured structure, though most of their formulas ask for that. So the real crystal, if it exists, may have moments on Ce, and then a narrower gap or none, whatever the method's usual error."]}, "run_times": {"this_property": ["HSE06 single point with band energies, 6 runs (8 atoms): from 1.7 min (30 k-points, bands at 9 k-points) to 5.0 min (72 k-points, bands at 7 k-points) on 16 vCPUs (Intel Xeon), summing to 16 min.", "HSE06 single point, 3 runs (8 atoms): from 52 s (30 k-points) to 97 s (72 k-points) on 16 vCPUs (Intel Xeon), summing to 4.0 min.", "HSE06+SOC single point with band energies, 2 runs (8 atoms, 45 k-points): 6.9 min (bands at 3 k-points) and 7.4 min (bands at 7 k-points) on 32 vCPUs (Intel Xeon).", "Together these used 13 vCPU-hours."]}}